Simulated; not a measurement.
{"formula": "Au5AlSn2", "space_group": "C2/m", "property": "band gap", "method": {"name": "HSE06, without phonons or spin–orbit coupling", "program": "dft", "known_error": "In our tests HSE06 closed several narrow gaps, of up to 0.3 eV, and an optical one of 0.75 eV. A zero can also be false where the real crystal has a lower symmetry."}, "structure": {"cell": {"a": 9.05, "b": 7.046, "c": 5.181, "beta": 98.07}, "sites": [["Au", "2a", 0, 0, 0], ["Au", "8j", 0.119, 0.3001, 0.3236], ["Al", "2c", 0, 0, 0.5], ["Sn", "4i", 0.326, 0, 0.1615]], "relaxed_in": "r²SCAN", "starting_structure": "a calculated one from the Alexandria database"}, "values": {"band_gap_eV": 0.0, "band_gap_with_spin_orbit_eV": null}, "ground_state": {"method": "r²SCAN", "program": "dft", "energy_above_hull_meV_per_atom": 115, "band_gap_eV": 0.0, "band_gap_with_spin_orbit_eV": 0.0, "magnetic_order": "none"}, "notes_on_the_results": {"notes": ["HSE06 with spin–orbit coupling wasn't run, since so plain a metal would have no gap with it either."]}, "run_times": {"this_property": ["HSE06 single point with band energies (8 atoms, 90 k-points, bands at 10 k-points): 35 s on 16 vCPUs (Intel Xeon)."]}}